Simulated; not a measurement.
{"formula": "CaAgAsO4", "space_group": "Cmcm", "property": "Seebeck coefficient against doping and temperature", "of": {"carriers": "holes"}, "method": {"name": "Boltzmann equation at a constant relaxation time, on r²SCAN's bands with spin–orbit coupling", "program": "The DFT code and BoltzTraP2 26.3.1", "known_error": "In our only tests with gaps over 1 eV in r²SCAN, on three oxides and TiCoSb, whose gaps reach 2.2 eV, it fell short of all 14 measured coefficients, typically by a third."}, "notes": ["BoltzTraP2 interpolated the bands from 196 k-points that symmetry leaves distinct, and misses further points near the edges by about 1 meV.", "Each mass is that of one parabolic band with as many holes and the same conductivity or Seebeck coefficient.", "The values without an axis are for grains of all orientations side by side.", "While one sign of carrier conducts, the coefficient depends on how the relaxation time changes with energy, and not on its length. The second set of values has scattering in proportion to the density of states, which in doped crystals missed measurements by more, nearly always falling short, and sometimes had the wrong sign.", "Doping only moves the Fermi level in the static crystal's bands, which is crude at 10²¹ per cm³. Phonon drag and polarons are left out, and whether the crystal can be so doped or so heated isn't calculated.", "The remaining notes are on the crystal's structure and ground state.", "r²SCAN puts Cu's and Ag's filled d levels too high, so such a compound's gap is typically 0.8 to 1.5 eV too narrow, and can close."], "caution": "Some of these results are doubtful; see the notes after them.", "values": {"net_doping_per_cm3": [1e+18, 1e+19, 1e+20, 1e+21], "seebeck_coefficient_microvolt_per_K": {"300 K": [685, 487, 293, 127], "600 K": [774, 576, 378, 187], "900 K": [810, 612, 414, 216]}, "seebeck_coefficient_with_scattering_by_density_of_states_microvolt_per_K": {"300 K": [619, 422, 230, 85], "600 K": [727, 528, 333, 157], "900 K": [779, 581, 384, 194]}, "seebeck_coefficient_by_axis_microvolt_per_K": {"a": {"300 K": [720, 522, 328, 152], "600 K": [801, 602, 404, 207], "900 K": [831, 633, 434, 234]}, "b": {"300 K": [666, 469, 275, 114], "600 K": [759, 560, 363, 175], "900 K": [800, 602, 404, 209]}, "c": {"300 K": [692, 494, 299, 130], "600 K": [777, 579, 381, 189], "900 K": [810, 612, 414, 216]}}, "conductivity_over_relaxation_time_1e18_per_ohm_m_s": {"300 K": [0.015, 0.15, 1.5, 15], "600 K": [0.014, 0.14, 1.4, 14], "900 K": [0.013, 0.13, 1.3, 13]}, "conductivity_over_relaxation_time_by_axis_1e18_per_ohm_m_s": {"a": {"300 K": [0.0039, 0.039, 0.4, 4.7], "600 K": [0.0047, 0.047, 0.47, 4.9], "900 K": [0.0048, 0.048, 0.48, 4.8]}, "b": {"300 K": [0.016, 0.16, 1.6, 13], "600 K": [0.013, 0.13, 1.3, 12], "900 K": [0.011, 0.11, 1.1, 11]}, "c": {"300 K": [0.026, 0.26, 2.6, 26], "600 K": [0.025, 0.25, 2.5, 24], "900 K": [0.023, 0.23, 2.3, 22]}}, "fermi_level_below_the_valence_band_top_eV": {"300 K": [-0.14, -0.08, -0.02, 0.07], "600 K": [-0.34, -0.22, -0.1, 0.04], "900 K": [-0.56, -0.38, -0.2, 0.0]}, "conductivity_mass_in_electron_masses": {"300 K": [1.8, 1.8, 1.8, 1.9], "600 K": [2.0, 2.0, 2.0, 2.1], "900 K": [2.2, 2.2, 2.2, 2.2]}, "seebeck_mass_in_electron_masses": {"300 K": [4.4, 4.4, 4.5, 4.9], "600 K": [4.4, 4.4, 4.4, 4.3], "900 K": [3.9, 3.9, 3.9, 3.7]}, "highest_power_factor_over_relaxation_time_1e10_W_per_m_K2_s": {"300 K": 24, "600 K": 48, "900 K": 59}, "doping_at_that_power_factor_per_cm3": {"300 K": 1e+21, "600 K": 1e+21, "900 K": 1e+21}, "seebeck_coefficient_at_that_power_factor_microvolt_per_K": {"300 K": 127, "600 K": 187, "900 K": 216}, "gap_of_these_bands_eV": 1.89}, "structure": {"cell": {"a": 5.834, "b": 9.414, "c": 7.067}, "sites": [["Ag", "4c", 0, 0.3139, 0.25], ["Ca", "4a", 0, 0, 0], ["As", "4c", 0, 0.6531, 0.25], ["O", "8f", 0, 0.2415, 0.5581], ["O", "8g", 0.2337, 0.5437, 0.25]], "relaxed_in": "r²SCAN", "starting_structure": "a calculated one from the Materials Project"}, "ground_state": {"method": "r²SCAN", "program": "dft", "energy_above_hull_meV_per_atom": 0, "magnetic_order": "none"}, "notes_on_the_results": {"notes": ["The bands have a gap of 1.89 eV, against a gap of 1.91 eV without spin–orbit coupling.", "Within 0.3 eV of their top, the valence bands have maxima at the zone-boundary point k = (0, 1, 0.5) (one valley, shared by 2 bands). Here k is in the reciprocal axes of the conventional cell. Valleys with a barrier of under 15 meV between them count as one.", "The highest power factor is sought among the dopings of 10¹⁷ to 10²¹ per cm³ that give the coefficient the carriers' own sign, and leave the Fermi level within 0.5 eV of the gap. At 300, 600 and 900 K it is still rising at one of those limits."]}, "run_times": {"this_property": ["r²SCAN+SOC single point with band energies, 3 runs (14 atoms, 48 k-points): from 14 s (bands at 42 k-points) to 37 s (bands at 144 k-points) on 16 vCPUs (AMD EPYC), summing to 65 s.", "BoltzTraP2, band interpolation and Boltzmann transport (14 atoms, 7 bands, 196 irreducible k-points): 4 s on 4 vCPUs (AMD EPYC).", "BoltzTraP2, band interpolation and search for valleys (14 atoms, 7 bands, 196 irreducible k-points): 2 s on 4 vCPUs (AMD EPYC).", "Together these used 18 vCPU-minutes."]}}